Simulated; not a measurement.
{"film": "amorphous InGaZnO₄", "defect": "an oxygen vacancy", "method": "Plane-wave PAW DFT in VASP 6.6.1, with the potentials In_d, Ga_d_GW, Zn, O and H, at 450 eV, in a periodic amorphous cell of about 72 metal atoms, made self-consistent at the one k-point (¼, ¼, ¼). Each run begins with a rough one in PBEsol, which in a charged cell gives a BRMIX warning, as it starts from neutral atoms. Every run is a single point at a structure that r²SCAN relaxed in our DFT code, in a cell that a learned potential had quenched. A defect's structure is a minimum from a search about one site. It needn't be the lowest there, nor its charge the stable one. The cell has one defect for about 100 O, and a uniform background cancels any charge. Its O are matched to the perfect film's by the least movement, which also names any vacant site, and a distance from the defect is from the nearest of that site and its H. The O K edge is the absorption of X-rays by one O's 1s electron, in the dipole approximation, as the mean of three polarisations. The cell is made self-consistent, without spin, with a whole 1s electron or half of one taken from that O and from the cell, in the meta-GGA r²SCAN or LAK. With that density held, the empty levels are found at four special k-points. A line's energy is its level, plus the cost in total energy of the whole hole in the same functional, plus one constant for each method, which puts crystalline ZnO's highest peak at 537.6 eV, the median of seven published spectra, which span 1.1 eV. Lines are Gaussians, 1 eV wide at half height, and there are no vibrations or excitations of a second electron. Everything is for 528 to 548 eV. The edge is where the cross-section first reaches 0.25 Mb, the mean energy is weighted by it, and a peak is a maximum that stands out by 3% of the highest. An initial-state shift is the depth of r²SCAN's 1s level with no hole, less the mean in the perfect cell. For that, the levels of the half of the atoms that lie furthest from the defect are aligned with the perfect cell's. The O is the hydroxyl's, or at a vacancy the one within 4 Å whose level the vacancy changes most, up or down. It's compared with the O at the same site of the perfect film. A film's spectrum would be the mean over all its O. In, Ga and Zn count as bonded to O within 2.65, 2.35 and 2.5 Å, and to H within 2.45, 2.2 and 2.25, and H to O within 1.3.", "film's_making": "The film is modelled by 8 cubic, periodic and stoichiometric cells of 168 atoms, with no surface and no hydrogen of their own. A learned potential cooled each from a melt, at 10 K/ps from 1,900 to 700 K, at no pressure. r²SCAN relaxed the cells to zero pressure, though a cube keeps a shear stress of about 1 GPa, and aged them: it put a vacancy (neutral, and +2) or a proton at each O, or a hydride beside each metal atom, relaxed, undid that and relaxed again, and kept any form that was over 0.04 eV lower with no O–O or metal–metal bond. A wider search can still find lower ones. A sputtered or ALD film isn't made so, and its structure may differ.", "known_errors": "At three sites in r²SCAN with a whole hole, a 3×3×3 mesh in place of the four k-points changed the cross-section by 1% on average, and moved the edge and peaks by at most 0.1 eV, though a faint peak can come or go. No larger cell was tried, and no second code has repeated a spectrum.", "lab_check": "Six measured peaks of crystalline β-Ga₂O₃, In₂O₃ and Mg(OH)₂ were compared with our nearest ones. On the scale that we had fixed beforehand, from the highest peaks of ZnO and MgO, r²SCAN's with a whole hole were 1.0 eV off on average, or 30% of the peaks' spacing, which misses our bar of 15%. That matched different peaks of MgO, so after seeing the spectra we set the scale here on ZnO alone. On it the miss is 0.5 eV (15%) with a whole hole in either functional, which is no fresh test. Half a hole does as well on the oxides, but gives no separate first peak in the hydroxide. The heights weren't checked, and we found no measured spectrum of a film like these or of a defect.", "series": "O K edges: oxygen vacancies in amorphous InGaZnO₄", "cell": {"name": "cell 6, site 92", "atoms_with_no_defect": "In24 Ga24 Zn24 O96", "side_Å": 12.75, "film's_density_g/cm³": 5.84}, "charge": "0", "metals_about_the_vacant_site_in_the_perfect_film": "In2GaZn", "atoms_within_4_Å_of_the_defect_or_described_below,_by_their_numbers_in_this_cell,_xyz_in_Å": "the vacant site: 0.00 0.00 0.00; O 84: 1.19 -0.56 1.36; In 10: -0.83 -1.39 1.00; Zn 60: 0.17 -1.21 -1.53; Ga 31: 1.64 1.09 0.53; O 90: 0.44 1.91 -0.58; In 6: -1.57 1.38 -0.22; O 119: 1.95 -1.91 -1.24; O 115: -1.41 -2.34 -1.50; O 89: -2.54 1.06 1.64; O 102: 1.40 1.99 2.12; Zn 68: 0.69 0.48 3.14; O 105: -0.18 -0.65 -3.31; O 161: -2.00 1.69 -2.26; O 103: 3.33 1.00 -0.13; O 166: -0.83 -0.98 3.30; O 162: 0.10 -3.48 0.66; Ga 38: -0.70 1.06 -3.38; O 79: -2.86 -1.76 1.63; Zn 58: 2.74 -1.41 2.18; Zn 53: 0.49 3.42 -1.86; O 135: 0.86 2.09 -3.27; O 114: -1.77 3.52 0.54", "about_this_form": ["In r²SCAN this form's highest filled level lies 0.3 to 0.7 eV under the conduction edge. "], "O": "atom 166", "is": "the most changed O within 4 Å", "neighbours_(and_how_many_O_each_metal_has)": "Ga at 1.97 Å (5 O), Zn at 2.11 Å (5 O), In at 2.16 Å (5 O), In at 2.33 Å (4 O)", "from_the_defect_Å": 3.54, "in_the_perfect_film": "Ga at 1.86 Å (5 O), Zn at 2.13 Å (5 O), In at 2.23 Å (6 O), In at 2.34 Å (6 O)", "moved_from_there_Å": 0.58, "initial-state_shift_in_r²SCAN_eV": 0.58, "of_which_the_change_from_the_perfect_film_eV": 0.65, "absorption_in_the_perfect_film": {"cross-section_in_Mb_at_every_0.5_eV_from_528_eV": {"r²SCAN, whole hole": "0.00 0.00 0.00 0.00 0.00 0.01 0.04 0.12 0.24 0.39 0.65 1.00 1.29 1.29 1.00 0.76 0.70 0.70 0.71 0.64 0.59 0.60 0.54 0.48 0.51 0.53 0.44 0.36 0.34 0.36 0.38 0.39 0.43 0.47 0.46 0.42 0.39 0.38 0.37 0.36 0.36", "r²SCAN, half a hole": "0.00 0.00 0.00 0.00 0.01 0.03 0.09 0.17 0.26 0.41 0.61 0.84 1.09 1.25 1.16 1.04 0.95 0.92 0.87 0.81 0.81 0.76 0.63 0.63 0.70 0.66 0.52 0.43 0.43 0.44 0.44 0.47 0.52 0.54 0.52 0.47 0.45 0.45 0.42 0.41 0.41", "LAK, whole hole": "0.00 0.00 0.00 0.00 0.00 0.01 0.04 0.12 0.24 0.39 0.66 1.02 1.27 1.22 0.93 0.73 0.70 0.69 0.68 0.60 0.55 0.57 0.52 0.44 0.48 0.51 0.44 0.36 0.33 0.36 0.38 0.40 0.43 0.46 0.44 0.41 0.38 0.37 0.37 0.36 0.36"}, "peaks_in_eV_(and_Mb)": {"r²SCAN, whole hole": "534.2 (1.33), 540.3 (0.54), 544.7 (0.47)", "r²SCAN, half a hole": "534.5 (1.25), 540.1 (0.70), 544.5 (0.54)", "LAK, whole hole": "534.1 (1.29), 540.4 (0.51), 544.6 (0.46)"}, "edge_eV": {"r²SCAN, whole hole": 532.03, "r²SCAN, half a hole": 531.95, "LAK, whole hole": 532.04}, "mean_energy_eV": {"r²SCAN, whole hole": 538.55, "r²SCAN, half a hole": 538.74, "LAK, whole hole": 538.54}}, "absorption_with_the_defect": {"cross-section_in_Mb_at_every_0.5_eV_from_528_eV": {"r²SCAN, whole hole": "0.00 0.00 0.00 0.00 0.00 0.01 0.05 0.16 0.27 0.46 0.82 1.12 1.27 1.27 1.09 0.84 0.73 0.68 0.66 0.67 0.60 0.48 0.39 0.34 0.35 0.41 0.43 0.45 0.49 0.47 0.41 0.36 0.37 0.39 0.42 0.44 0.41 0.38 0.37 0.40 0.43", "r²SCAN, half a hole": "0.00 0.00 0.00 0.00 0.00 0.03 0.10 0.19 0.32 0.56 0.82 0.97 1.11 1.26 1.28 1.16 1.03 0.93 0.94 0.89 0.73 0.60 0.48 0.44 0.47 0.49 0.51 0.56 0.57 0.53 0.46 0.43 0.44 0.47 0.51 0.49 0.46 0.43 0.44 0.48 0.49", "LAK, whole hole": "0.00 0.00 0.00 0.00 0.00 0.01 0.07 0.17 0.27 0.48 0.85 1.12 1.24 1.21 1.04 0.81 0.70 0.66 0.63 0.63 0.57 0.45 0.38 0.33 0.33 0.38 0.40 0.43 0.47 0.46 0.41 0.36 0.37 0.40 0.42 0.42 0.39 0.37 0.36 0.39 0.43"}, "peaks_in_eV_(and_Mb)": {"r²SCAN, whole hole": "534.2 (1.29), 542.1 (0.49), 545.4 (0.44)", "r²SCAN, half a hole": "534.8 (1.30), 541.9 (0.57), 545.1 (0.51)", "LAK, whole hole": "534.1 (1.24), 542.1 (0.47), 545.3 (0.43)"}, "edge_eV": {"r²SCAN, whole hole": 531.93, "r²SCAN, half a hole": 531.76, "LAK, whole hole": 531.91}, "mean_energy_eV": {"r²SCAN, whole hole": 538.41, "r²SCAN, half a hole": 538.54, "LAK, whole hole": 538.39}}, "change_from_the_perfect_film_eV": {"edge": {"r²SCAN, whole hole": -0.1, "r²SCAN, half a hole": -0.19, "LAK, whole hole": -0.12}, "mean energy": {"r²SCAN, whole hole": -0.14, "r²SCAN, half a hole": -0.2, "LAK, whole hole": -0.15}}, "run_times": ["r²SCAN ground state, with core levels and field gradients, in VASP, 2 runs (167 to 168 atoms): 497 to 917 s each on 16 vCPUs (AMD EPYC, Intel Xeon).", "r²SCAN single point with a core hole, and its absorption at that density, in VASP, 2 runs (167 to 168 atoms): 1,961 to 2,226 s each on 16 vCPUs (AMD EPYC, Intel Xeon).", "r²SCAN single point with half a core hole, and its absorption at that density, in VASP, 2 runs (167 to 168 atoms): 1,484 to 2,596 s each on 16 vCPUs (AMD EPYC).", "LAK single point with a core hole, and its absorption at that density, in VASP, 2 runs (167 to 168 atoms): 1,324 to 2,384 s each on 16 vCPUs (AMD EPYC, Intel Xeon).", "LAK ground state, with core levels and field gradients, in VASP, 2 runs (167 to 168 atoms): 626 to 847 s each on 16 vCPUs (AMD EPYC, Intel Xeon)."]}